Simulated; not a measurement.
{"formula": "Sr2Zn2As3", "space_group": "C2/m", "property": "band gap", "method": {"name": "HSE06, without phonons or spin–orbit coupling, but for the values that name the coupling", "program": "dft"}, "notes": ["HSE06's band edges were sought on its k-mesh, at points where the ground state's bands lie at or near their edges, and where its own levels pointed to a narrower gap. So a place that symmetry doesn't fix is usually taken from those bands, and is only rough.", "Coordinates of k are in the reciprocal axes of the conventional cell."], "structure": {"cell": {"a": 16.283, "b": 4.279, "c": 11.97, "beta": 126.32}, "sites": [["Sr", "4i", 0.1069, 0, 0.4505], ["Sr", "4i", 0.2336, 0, 0.8368], ["Zn", "4i", 0.088, 0, 0.1494], ["Zn", "4i", 0.4619, 0, 0.1868], ["As", "4i", 0.109, 0, 0.9564], ["As", "4i", 0.3498, 0, 0.7058], ["As", "4i", 0.4252, 0, 0.3751]], "relaxed_in": "r²SCAN", "starting_structure": "a measured one from the Crystallography Open Database"}, "values": {"band_gap_eV": 0.66, "gap_type": "indirect", "valence_top_at": "near k = (0.5, 0, 0.17)", "conduction_bottom_at": "near k = (0.12, 0, 0.23)", "least_direct_gap_eV": 0.72, "least_direct_gap_at": "near k = (0.2, 0, 0.23)", "band_gap_with_spin_orbit_eV": 0.66}, "ground_state": {"method": "r²SCAN", "program": "dft", "energy_above_hull_meV_per_atom": 0, "band_gap_eV": 0.34, "magnetic_order": "none"}, "notes_on_the_results": {"notes": ["At their nearest, the two edges' k-points lie 0.16 Å⁻¹ apart.", "Spin–orbit coupling doesn't change the gap in r²SCAN on this structure, and so is taken not to change HSE06's."], "on_the_method": {"known_error": "In our tests on 27 semiconductors to which it gave under 1 eV, HSE06 missed the measured gap by 0.2 eV on average."}}, "run_times": {"this_property": ["HSE06 single point with band energies (14 atoms, 54 k-points, bands at 6 k-points): 2.9 min on 16 vCPUs (AMD EPYC).", "r²SCAN+SOC single point with band energies (14 atoms, 54 k-points, with a search for the band edges): 7.5 min on 16 vCPUs (AMD EPYC).", "Together these used 2.8 vCPU-hours.", "Of these, the runs added for a study of the band edges with spin–orbit coupling used 2.0 vCPU-hours."]}}